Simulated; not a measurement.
{"formula": "SrRh3P2", "space_group": "C2/m", "property": "Bader charges", "method": {"name": "r²SCAN, with Bader's analysis of the density", "program": "our DFT code", "known_error": "In our tests on over 100 crystals, our DFT code's and VASP's mean charges of an element differed by 0.01 e in the median, and by about 0.3 e at most, in perchlorates, where our DFT code's match a calculation with all the electrons."}, "notes": ["Sites are numbered by element in the order of the structure's list, and are given only where an element's atoms differ by 0.05 e or more.", "A Bader charge is not an oxidation state: in a salt it's usually smaller, and in an alloy it also counts how the atoms share the space.", "Our own script averages the atoms' charges, and gives any maximum of the density on a bond between two like atoms of a non-metal or metalloid to those atoms.", "Electrons between the atoms, as in an electride, count as an atom's unless the density has a maximum there."], "values": {"mean_charges_e": {"Sr": 1.36, "Rh": -0.21, "P": -0.37}, "charges_of_unlike_sites_e": {"Rh1": -0.18, "Rh2": -0.19, "Rh3": -0.17, "Rh4": -0.24, "Rh5": -0.25, "P1": -0.41, "P2": -0.22, "P3": -0.48}, "mean_basin_volumes_Å3": {"Sr": 15.8, "Rh": 16.6, "P": 15.7}}, "structure": {"cell": {"a": 15.928, "b": 3.9, "c": 9.808, "beta": 107.46}, "sites": [["Sr", "2a", 0, 0, 0], ["Sr", "4i", 0.1565, 0, 0.6961], ["Rh", "2d", 0, 0.5, 0.5], ["Rh", "4i", 0.0422, 0, 0.3263], ["Rh", "4i", 0.2203, 0, 0.3995], ["Rh", "4i", 0.3205, 0, 0.0386], ["Rh", "4i", 0.3682, 0, 0.7875], ["P", "4i", 0.197, 0, 0.1299], ["P", "4i", 0.3616, 0, 0.5518], ["P", "4i", 0.4645, 0, 0.226]], "relaxed_in": "r²SCAN", "starting_structure": "a calculated one from the Alexandria database"}, "ground_state": {"method": "r²SCAN", "program": "our DFT code", "energy_above_hull_meV_per_atom": 68, "magnetic_order": "none"}, "run_times": {"this_property": ["Our DFT code, r²SCAN single point with Bader charges (18 atoms, 375 k-points): 20 s on 16 vCPUs (AMD EPYC)."]}}